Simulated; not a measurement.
{"formula": "RuOF2", "space_group": "Immm", "property": "altermagnetism and spin splitting", "method": {"name": "r²SCAN+rVV10", "program": "dft", "known_error": "Its classing of a given order agreed with a second analysis for all 137 antiferromagnets in our tests, so it is as sure as the calculated order and structure."}, "notes": ["The remaining notes are on the crystal's structure and ground state.", "Without a U, the gap in r²SCAN+rVV10 of a compound with moments on an open d shell can be several times too narrow.", "r²SCAN+rVV10 can choose the wrong magnetic order, or give one to a crystal that really has none."], "caution": "The crystal's structure or ground state is in some doubt; see the notes after the results.", "values": {"is_altermagnet": false, "largest_spin_moment_within_a_sphere_μB": 0.54}, "structure": {"cell": {"a": 3.139, "b": 3.636, "c": 8.354}, "sites": [["Ru", "2a", 0, 0, 0], ["O", "2d", 0.5, 0, 0.5], ["F", "4j", 0.5, 0, 0.1519]], "relaxed_in": "r²SCAN+rVV10", "starting_structure": "a calculated one from the Open Quantum Materials Database"}, "ground_state": {"method": "r²SCAN+rVV10", "program": "dft", "energy_above_hull_meV_per_atom": 32, "magnetic_order": "antiferromagnetic"}, "notes_on_the_results": {"notes": ["In the calculated order, spins are opposed in all of the Ru–Ru pairs at 3.14 Å and in all at 3.64 Å. The real crystal's pattern can be another.", "It isn't an altermagnet, since a translation takes one spin's atoms to the other's, which makes the two spins' bands the same at every k-point. None of the orders that were searched is one.", "The remaining notes are on the crystal's structure and ground state.", "The ground state leaves out spin–orbit coupling, which is strong on Ru, and can change or remove the moments, and with them the order and any gap."]}}